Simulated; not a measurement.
{"formula": "YCuSnTe3", "space_group": "Cmcm", "property": "band gap", "method": {"name": "HSE06, without phonons or spin–orbit coupling, but for the values that name the coupling", "program": "dft", "known_error": "In our tests on 80 compounds of Cu or Ag, HSE06 missed the measured gap by 0.35 eV on average, and was usually too narrow."}, "notes": ["HSE06's band edges were sought on its k-mesh, at points where the ground state's bands lie at or near their edges, and where its own levels pointed to a narrower gap. So a place that symmetry doesn't fix is usually taken from those bands, and is only rough.", "The change that spin–orbit coupling makes to the gap is from HSE06 made self-consistent with it.", "Coordinates of k are in the reciprocal axes of the conventional cell."], "structure": {"cell": {"a": 4.231, "b": 14.328, "c": 11.134}, "sites": [["Y", "4a", 0, 0, 0], ["Cu", "4c", 0, 0.4721, 0.25], ["Sn", "4c", 0, 0.7654, 0.25], ["Te", "4c", 0, 0.0857, 0.25], ["Te", "8f", 0, 0.3547, 0.0683]], "relaxed_in": "r²SCAN+rVV10", "starting_structure": "a calculated one from the Open Quantum Materials Database"}, "values": {"band_gap_eV": 0.91, "gap_type": "indirect", "valence_top_at": "near k = (0.1, 0, 0.13)", "conduction_bottom_at": "zone-boundary point k = (0.5, 0.5, 0)", "least_direct_gap_eV": 1.43, "least_direct_gap_at": "zone-boundary point k = (0, 1, 0)", "band_gap_with_spin_orbit_eV": 0.78, "least_direct_gap_with_spin_orbit_eV": 1.28}, "ground_state": {"method": "r²SCAN+rVV10", "program": "dft", "energy_above_hull_meV_per_atom": 49, "band_gap_eV": 0.54, "band_gap_with_spin_orbit_eV": 0.42, "magnetic_order": "none"}, "run_times": {"this_property": ["HSE06 single point with band energies, 2 runs (12 atoms): 16 s (12 k-points, bands at 2 k-points) and 65 s (81 k-points, bands at 7 k-points) on 16 vCPUs (AMD EPYC).", "HSE06 single point (12 atoms, 81 k-points): 37 s on 16 vCPUs (AMD EPYC).", "HSE06+SOC single point with band energies (12 atoms, 12 k-points, bands at 2 k-points): 56 s on 32 vCPUs (AMD EPYC).", "Together these used 61 vCPU-minutes."]}}